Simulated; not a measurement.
{"formula": "SiC", "space_group": "R3m", "property": "band gap under pressure", "method": {"name": "r²SCAN, from cells of slightly less and more volume with the shape and atoms relaxed, at 0 K", "program": "dft", "known_error": "In our tests of r²SCAN on nine mostly stiff crystals without moments, the gap's dE/d ln V was on average 1.0 eV from the measured one and its dE/dP 7 meV per GPa, though a soft crystal's error per GPa can be many times that."}, "notes": ["The remaining notes are on the crystal's structure and ground state.", "The gap in r²SCAN is typically 20 to 30% too narrow, by our tests."], "caution": "Some of these results are doubtful; see the notes after them.", "values": {"gap_slope_with_pressure_meV_per_GPa": 0.3, "gap_slope_with_log_volume_eV": -0.07, "least_direct_gap_slope_with_log_volume_eV": -0.31, "hydrostatic_bulk_modulus_GPa": 228}, "measured": ["Measured on SiC (cubic, F-43m): bulk modulus 225 GPa.", "Measured on SiC (β (cubic), F-43m): bulk modulus 210 GPa.", "Measured on SiC (phase not stated): bulk modulus 211 GPa.", "Measured on SiC (3C, F-43m): pressure slope of the gap -3.4 meV/GPa (indirect gap, linear coefficient, optical absorption)."], "structure": {"cell": {"a": 3.078, "c": 219.047}, "sites": [["Si", "3a", 0, 0, 0], ["Si", "3a", 0, 0, 0.023], ["Si", "3a", 0, 0, 0.046], ["Si", "3a", 0, 0, 0.092], ["Si", "3a", 0, 0, 0.115], ["Si", "3a", 0, 0, 0.1609], ["Si", "3a", 0, 0, 0.1839], ["Si", "3a", 0, 0, 0.2299], ["Si", "3a", 0, 0, 0.2529], ["Si", "3a", 0, 0, 0.2989], ["Si", "3a", 0, 0, 0.3219], ["Si", "3a", 0, 0, 0.3678], ["Si", "3a", 0, 0, 0.4023], ["Si", "3a", 0, 0, 0.4368], ["Si", "3a", 0, 0, 0.4713], ["Si", "3a", 0, 0, 0.5058], ["Si", "3a", 0, 0, 0.5402], ["Si", "3a", 0, 0, 0.5747], ["Si", "3a", 0, 0, 0.6092], ["Si", "3a", 0, 0, 0.6437], ["Si", "3a", 0, 0, 0.6782], ["Si", "3a", 0, 0, 0.7241], ["Si", "3a", 0, 0, 0.7471], ["Si", "3a", 0, 0, 0.7931], ["Si", "3a", 0, 0, 0.8161], ["Si", "3a", 0, 0, 0.8621], ["Si", "3a", 0, 0, 0.8851], ["Si", "3a", 0, 0, 0.931], ["Si", "3a", 0, 0, 0.954], ["C", "3a", 0, 0, 0.0086], ["C", "3a", 0, 0, 0.0316], ["C", "3a", 0, 0, 0.0546], ["C", "3a", 0, 0, 0.1006], ["C", "3a", 0, 0, 0.1236], ["C", "3a", 0, 0, 0.1695], ["C", "3a", 0, 0, 0.1925], ["C", "3a", 0, 0, 0.2385], ["C", "3a", 0, 0, 0.2615], ["C", "3a", 0, 0, 0.3075], ["C", "3a", 0, 0, 0.3305], ["C", "3a", 0, 0, 0.3765], ["C", "3a", 0, 0, 0.411], ["C", "3a", 0, 0, 0.4454], ["C", "3a", 0, 0, 0.4799], ["C", "3a", 0, 0, 0.5144], ["C", "3a", 0, 0, 0.5489], ["C", "3a", 0, 0, 0.5834], ["C", "3a", 0, 0, 0.6179], ["C", "3a", 0, 0, 0.6523], ["C", "3a", 0, 0, 0.6868], ["C", "3a", 0, 0, 0.7328], ["C", "3a", 0, 0, 0.7558], ["C", "3a", 0, 0, 0.8017], ["C", "3a", 0, 0, 0.8247], ["C", "3a", 0, 0, 0.8707], ["C", "3a", 0, 0, 0.8937], ["C", "3a", 0, 0, 0.9397], ["C", "3a", 0, 0, 0.9627]], "relaxed_in": "r²SCAN", "starting_structure": "a calculated one from the Materials Project"}, "ground_state": {"method": "r²SCAN", "program": "dft", "energy_above_hull_meV_per_atom": 0, "band_gap_eV": 2.36, "magnetic_order": "none"}, "notes_on_the_results": {"notes": ["With 2% less and more volume (steps of 0.02 in ln V), and the shape and atoms relaxed, the pressure changes by +4.73 and −4.38 GPa, which is a bulk modulus of 228 GPa. Each 1% of volume changes a by 0.33% and c by 0.33%.", "The r²SCAN gap changes by +1 meV when squeezed and by −2 meV when stretched, so dE/d ln V is −0.07 eV and dE/dP is 0.3 meV per GPa.", "The least direct gap changes by +5 meV when squeezed and by −7 meV when stretched, so its dE/d ln V is −0.31 eV and its dE/dP is 1.3 meV per GPa.", "A slope of under 1 eV in the volume is within the method's error, so even its sign is unsure."]}, "run_times": {"this_property": ["r²SCAN relaxation in a fixed cell, 5 runs (58 atoms, 169 k-points): from 39 s (2 steps) to 58 s (4 steps) on 16 vCPUs (AMD EPYC), summing to 3.9 min.", "r²SCAN single point with band energies, 3 runs (58 atoms, 64 k-points, bands at 20 k-points): 18 to 23 s each on 16 vCPUs (AMD EPYC), summing to 60 s.", "Together these used 79 vCPU-minutes."]}}